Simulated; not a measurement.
{"formula": "La2Pt2Zn", "space_group": "P4/mbm", "property": "orbital make-up of the electronic states", "method": {"name": "r²SCAN, with Löwdin's projections of the states", "program": "our DFT code", "known_error": "In our tests on 61 crystals, our DFT code and VASP agreed within 0.05 eV on a centre and 1 point on a share nine times in ten, but another choice of orbitals often changes a share by 10 to 60% of itself, and typically moves a centre by 0.1 eV, or by 0.3 for an early metal's d and 0.7 for a metal's p."}, "notes": ["Our DFT code projects the states on free atoms' orbitals, made orthogonal by Löwdin's method, and our own script averages over energy, so counts and shares are approximate.", "A shell's centre is the mean energy of the middle 80% of its filled states, over all its element's atoms, and its marks are the means around their 10% and 90% points. Its count includes its share of the bonds, so a formally empty shell has one too.", "In our tests against measurement (in arXiv:1505.05245 and arXiv:2007.11150), r²SCAN put the d states of Zn and Cd 1.6 to 3.2 eV too high.", "Energies are from the Fermi level, and states are counted down to −12 eV, or −17 for La 5d and Zn 3d. A shell may have gaps between its marks, so its centre is a mean and needn't be a level. Weight in a distant band can pull a mark far out, and the centre too.", "Densities of states are of both spins, and are converged to about 5%, except beside narrow peaks and in dips. Those at the Fermi level are averaged over about 0.1 eV, so beside a steep edge they take in its tail.", "The rest of the states lies in shells that aren't named, such as most elements' outer s, or in no orbital, as between the atoms. Most metals' empty p shells aren't projected on, so their neighbours' counts and shares take in part of that weight.", "The d shell of La is wide enough to take in part of the neighbours' states, so its weight in the filled states and at the Fermi level can be too high.", "The f shell of La is empty in the free atom, so its count is mixed in from other states, and its weight in the filled states and at the Fermi level depends much on the projection.", "These states are calculated without spin–orbit coupling, which would split Pt 5d."], "structure": {"cell": {"a": 7.737, "c": 3.98}, "sites": [["La", "4g", 0.1742, 0.6742, 0], ["Pt", "4h", 0.3677, 0.8677, 0.5], ["Zn", "2b", 0, 0, 0.5]], "relaxed_in": "r²SCAN", "starting_structure": "a calculated one from the Alexandria database"}, "values": {"filled_shells": {"La 5d": {"electrons_per_atom": 2.3, "centre_eV": -2.77, "lower_mark_eV": -5.0, "upper_mark_eV": -0.2}, "La 4f": {"electrons_per_atom": 0.2, "centre_eV": -2.42, "lower_mark_eV": -4.2, "upper_mark_eV": -0.2}, "Pt 5d": {"electrons_per_atom": 9.0, "centre_eV": -3.38, "lower_mark_eV": -4.5, "upper_mark_eV": -2.3}, "Zn 3d": {"electrons_per_atom": 10.0, "centre_eV": -7.14, "lower_mark_eV": -7.2, "upper_mark_eV": -7.1}}, "states_at_the_fermi_level_per_eV_per_atom": 0.66, "mean_states_per_eV_per_atom_in_ranges_from_the_fermi_level": {"−1.5 to 0 eV": 0.41, "−0.3 to 0 eV": 0.66, "0 to 0.3 eV": 0.64, "0 to 1.5 eV": 0.72}, "shares_at_the_fermi_level_percent": {"La 5d": 58, "Pt 5d": 8, "La 4f": 6, "the rest": 28}, "states_at_the_fermi_level_per_eV_per_atom_of_its_element": {"La 5d": 0.94, "La 4f": 0.1, "Pt 5d": 0.14, "Zn 3d": 0.005}}, "ground_state": {"method": "r²SCAN", "program": "our DFT code", "energy_above_hull_meV_per_atom": 85, "magnetic_order": "none"}, "notes_on_the_results": {"notes": ["Within 1.5 eV of the Fermi level the density of states, per eV and atom and averaged over about 0.1 eV, is highest (0.98) at the upper end of that range. Within 1.5 eV of the Fermi level it is lowest (0.16) at −0.95 eV.", "The remaining notes are on the crystal's structure and ground state.", "Another structure of this formula, one built by analogy in space group Immm, lies 6 meV per atom below the crystal."]}, "run_times": {"this_property": ["Our DFT code, r²SCAN single point with density of states (10 atoms, 225 k-points, 1,377-point k-mesh for the density of states): 20 s on 16 vCPUs (AMD EPYC)."]}}